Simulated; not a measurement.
{"property": "core-level binding energies and their shifts (XPS)", "surface": "bare Al(111)", "species": "What this step leaves on the surface.", "step": "Ligand's decomposition on a metal, on bare Al(111): first Et is adsorbed alone; and in this step it breaks at its C–H bond", "equation": "Et* → CH₂=CH₂* + H*", "notation": "A star marks what is bound to the surface.", "molecules": ["C₂H₆, ethane"], "structure_from": "r²SCAN+rVV10 in our DFT code relaxed it, after a search with a learned potential. In that functional the step's energy is +1.05 eV, where a negative one is downhill. That doesn't show that the step occurs, and the product may have lower forms.", "series": ["Core levels after a step on several surfaces: first Et is adsorbed alone; and in this step it breaks at its C–H bond, changing the surface", "Core levels after a step on bare Al(111): first L is adsorbed alone; and in this step it breaks at its C–H bond, changing the ligand L"], "slab": "The slab was cut from the bulk crystal, with 4 atomic layers. The lowest 2 are held at the bulk's places. Here its cell has 64 Al, 2 C and 5 H in all, on 1.10 nm², which makes 0.91 of the added species per nm².", "definition": "A binding energy is the energy that takes one electron out of that atom's core shell, with the other electrons relaxed and the nuclei held, as in the main line of an X-ray photoelectron spectrum (XPS). It counts from the Fermi level. For a shift from a gas, the clean face's work function is added. A shift is this line less the other, so that a positive one is a higher binding energy. Its initial-state part is the change in the depth of the shell's Kohn–Sham level without a hole, and its final-state part is the rest, which is negative where the hole is better screened. Satellites, multiplets and vibrations are left out.", "method": "Plane-wave PAW DFT in VASP 6.6.1, in r²SCAN, RPBE and PBEsol, all on that one structure, with a cutoff of 450 eV, real-space projectors, Gaussian smearing of 0.15 eV, a Γ-centred 3×3 mesh, and the Coulomb kernel cut off across the vacuum. The PAW files are Al_GW, C and H. Each energy is the difference of two self-consistent total energies, with and without the hole (ΔSCF). The hole is spherical and has no spin, and the rest of the core is frozen. The runs have no spin. The electron goes to the Fermi level. Our own classical correction, for a charge and its mirror image with the calculated dipole, takes out the repulsion of the hole's periodic images. Charges are Bader's, from critic2, and count the hole's own. They're only a rough guide to a shift, since a hole makes its atom's basin swell, and the border between two atoms of one element moves easily. So a species' gain of Bader electrons overstates what the hole draws from the slab, most of all where its atom is bonded to the surface. A bond here is a distance within about 0.4 Å of the sum of two covalent radii.", "scale": "The calculation gives only differences, so each functional is made to match one measured line of each element, which no shift depends on: C 1s at 290.84 eV in CH4 gas (as given by Wang and Chong, 2025); Al 2p3/2 at 72.7 eV from the Fermi level in aluminium (as given by Preobrajenski et al., 2021).", "known_errors": "Our lab check was on faces of metals, clean and with atoms or small molecules. r²SCAN missed 19 measured shifts of the substrate's own top atoms by 0.07 eV on average, or 20% of their mean size (RPBE by 0.06 eV and PBEsol by 0.06 eV), and by 0.1 at most, and had the right sign in 15 of the 15 of 0.2 eV or more. It missed 34 binding energies by 0.20 eV on average, or 0.05% (RPBE by 0.26 eV and PBEsol by 0.27 eV), and by 0.7 at most. In a change of those from one species or surface to another it missed by 0.29 eV, or 23% of the changes' mean size. That met our own marks. It had no case like this one, with such a species on this sort of substrate, so these values' errors may be larger. On the molecules by which we chose the PAW files, r²SCAN's shifts differed on average from those of all-electron PySCF, whose whole core relaxes, by 0.05 eV for C (1%; 10 molecules; 0.03 eV in the final-state part alone) and 0.15 eV for Al (6%; 6 molecules; 0.09 eV in the final-state part alone). In tests on Al, Cu or Ru, a line moved by 0.02 eV on average and 0.07 at most with the holes twice as far apart, at the same coverage (6 holes, in PBEsol); by 0.01 eV on average and 0.02 at most with a finer k-mesh (6 holes, in PBEsol); by 0.04 eV on average and 0.14 at most with a cutoff of 600 eV and exact projectors (6 holes, in r²SCAN). At the top of a tall species the holes' distance moved one by 0.11 eV. No thicker slab of a metal was tested. No shift of a surface species from a free molecule was checked against measurements, and such a one also has the error of the face's vacuum level. The lines are for this coverage, and include the field of the species in the other cells. In three PBEsol tests outside metals, a quarter of the coverage moved a line by 0.14 to 0.37 eV, or 14 to 27% of the species' change to the vacuum level. A line also depends on its structure: bonds 0.02 Å shorter moved one molecule's Hf 4f by 0.22 eV.", "substrate": {"about": "Its own lines are of a hole in a supercell of 64 atoms of the bulk crystal, at the slab's calculated lattice. The scales' crystals have lattices of their own, so even a pure metal's line can differ a little from the one that sets its scale.", "binding_energy_eV": {"Al 2p3/2": {"r²SCAN": 72.65, "RPBE": 72.64, "PBEsol": 72.64}}, "clean_face's_work_function_eV": {"r²SCAN": 4.07, "RPBE": 3.97, "PBEsol": 4.1}, "work_function_with_the_species_in_r²SCAN_eV": 4.11}, "lines": [{"line": "C 1s", "atom": "C1", "which_is": "C in C2H4, bonded to 2 H and C, and to Al of the surface", "atoms_like_it_with_itself": 2, "bond_lengths_ang": {"H": [1.09, 1.09], "C": [1.53], "surface Al": [2.03]}, "height_over_the_clean_face's_outermost_heavy_atom_ang": 2.3, "binding_energy_eV": {"r²SCAN": 283.06, "RPBE": 283.16, "PBEsol": 283.29}, "shifts": [{"from": "free C2H6's C bonded to 3 H and C", "eV": {"r²SCAN": -3.6, "RPBE": -3.58, "PBEsol": -3.37}, "initial-state_part_in_r²SCAN_eV": -0.01, "final-state_part_in_r²SCAN_eV": -3.59}], "in_r²SCAN": {"bader_charge_without_and_with_the_hole_e": [-0.61, -1.3], "species'_gain_of_bader_electrons_with_the_hole": 0.52, "correction_for_the_hole's_images_already_included_eV": -0.03}}, {"line": "Al 2p3/2", "atom": "Al2", "which_is": "surface Al bonded to 4 Al, and to C of the species", "atoms_like_it_with_itself": 2, "bond_lengths_ang": {"Al": [2.76, 2.78, 2.86, 2.93], "species C": [2.04]}, "height_over_the_clean_face's_outermost_heavy_atom_ang": 0.4, "binding_energy_eV": {"r²SCAN": 72.61, "RPBE": 72.66, "PBEsol": 72.66}, "shifts": [{"from": "the substrate's own line", "eV": {"r²SCAN": -0.04, "RPBE": 0.02, "PBEsol": 0.02}, "initial-state_part_in_r²SCAN_eV": -0.2, "final-state_part_in_r²SCAN_eV": 0.16}], "in_r²SCAN": {"bader_charge_without_and_with_the_hole_e": [1.16, -0.03], "correction_for_the_hole's_images_already_included_eV": 0.0}}, {"line": "Al 2p3/2", "atom": "Al3", "which_is": "surface Al bonded to H and 7 Al", "atoms_like_it_with_itself": 1, "bond_lengths_ang": {"H": [1.81], "Al": "2.73 to 2.82"}, "height_over_the_clean_face's_outermost_heavy_atom_ang": -0.1, "binding_energy_eV": {"r²SCAN": 72.66, "RPBE": 72.7, "PBEsol": 72.72}, "shifts": [{"from": "the substrate's own line", "eV": {"r²SCAN": 0.01, "RPBE": 0.06, "PBEsol": 0.08}, "initial-state_part_in_r²SCAN_eV": 0.14, "final-state_part_in_r²SCAN_eV": -0.13}], "in_r²SCAN": {"bader_charge_without_and_with_the_hole_e": [0.32, -1.09], "correction_for_the_hole's_images_already_included_eV": 0.0}}], "agreement_of_the_functionals": {"shifts_whose_sign_they_agree_on": 1, "shifts_whose_sign_they_disagree_on": 0, "other_shifts_within_0.1_eV_of_zero_in_one_or_more": 2, "their_mean_span": "0.12 eV, or 10% of the shifts' mean size"}, "clean_face's_top_atoms'_binding_energies_in_r²SCAN_eV": ["Al bonded to 9 Al, 0.0 Å deep: 72.58", "Al bonded to 12 Al, 2.3 Å deep: 72.63"], "structure": {"about": "In Å, with z along the outward normal. The atoms with lines are numbered, and the rest of the species and the slab's nearest atoms follow.", "cell_ang": [[11.281, 0.0, 0.0], [-5.641, 9.77, 0.0], [0.0, 0.0, 20.0]], "atoms": ["C1 0.00 0.00 0.00", "Al2 1.24 1.93 -1.89", "Al3 -1.81 1.93 -2.41", "C 0.84 1.28 0.00", "H -1.00 0.18 0.41", "H 0.45 -0.79 0.60", "H 1.81 1.13 0.49", "H 0.34 2.10 0.53", "H -0.25 1.02 -2.42", "Al -0.27 -0.72 -1.88", "Al -3.14 2.70 -4.67", "Al -3.14 4.33 -2.34", "Al -4.55 1.87 -2.34", "Al 2.54 4.32 -2.33", "Al 3.99 1.86 -2.36", "Al -0.28 2.68 -4.65", "Al -1.69 0.22 -4.65", "Al -0.29 4.30 -2.36", "Al -3.10 -0.58 -2.37", "Al 2.59 -0.62 -2.40", "Al 2.50 2.65 -4.60", "Al 1.10 0.24 -4.57"]}, "run_times": ["the ground state of a slab in VASP, in PBEsol and then RPBE and then r²SCAN (71 atoms): 366 s on 16 vCPUs (AMD EPYC).", "a core hole of a slab in VASP, in PBEsol and then RPBE and then r²SCAN, 3 runs (71 atoms): 327 to 616 s each on 16 vCPUs (AMD EPYC, Intel Xeon)."]}